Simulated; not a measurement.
{"material": "amorphous BeO on InAs", "family": "amorphous insulators on silicon, germanium and other cubic channels", "design": {"channel": "InAs", "host": "Be", "guest": null, "share": 0.1, "nitrogen": 0}, "what": "one periodic stack of amorphous BeO and InAs(001), with two interfaces", "formula": "Be113In48As40O125", "method": "A stack is periodic, with two abrupt interfaces on InAs(001), and has no native oxide, interlayer, hydrogen or fixed charge. Both of the channel's faces end in In. The insulator has just enough extra anions to take the electrons of the faces' cut bonds. The insulator was melted and quenched between the faces by the learned potential PET-MAD, with every mass set to 25 u, under restraints that keep the channel whole, its back bonds free of anions, the anions apart and the film unpolarised. Then r²SCAN relaxed it for up to about eight steps at one k-point, with the channel's inner planes held, and lined up the two sides by the potentials at their atoms. The insulator's edges are medians over 6 cells of the glass alone, which PET-MAD quenched and r²SCAN relaxed. They are from PBE0 with 1/ε∞ of exact exchange, in one snapshot of PET-MAD's zero-point and 300 K vibrations. The channel's edges are HSE06's at r²SCAN's lattice, with the valence edge raised as spin–orbit coupling raises r²SCAN's. The code is our DFT code, but for the channel's lattice and spin–orbit shift and the glass's ε∞, which are VASP's.", "check_against_measurements": {"summary": "This method failed its check, against internal photoemission from one group on 12 channels and photoemission from seven groups on silicon. Between channels, a change in the insulator's conduction edge over the channel's valence edge was 0.68 eV off (root mean square), where 0.5 was allowed and predicting no change gives 0.70. A change of insulator was 0.69 eV off for electrons, against 0.64, and 0.87 for holes, against 0.92. Without silica, both were about twice as far off as predicting no change. Against internal photoemission, the conduction edges of insulators other than silica lay 0.5 eV too low on silicon, on average, and 0.5 eV too high on germanium. Barriers for holes were 0.7 eV too high on average, and Al₂O₃'s and HfO₂'s on silicon 0.9 to 2.3 eV too high. Nine of the alloy channels weren't compared, SiGe among them. The channel's gap, which the barrier for electrons subtracts, is unchecked, as are the density, the permittivity and the bonds.", "properties": {}}, "caveats": ["The potential feels no long-range field, and it sets where the ions near the interface end up, and so the interface's dipole. Melting eight pairs again in r²SCAN moved their mean barriers by up to 0.7 eV, and the standard errors leave that out.", "A stack has a gap if r²SCAN gives it over 0.3 eV at its one k-point. The others are averaged in, and the mean is unsound if they are the majority.", "By our own rule, a cell is partly crystallised if its cations' strongest Bragg peak is over half a perfect crystal's. Glassy ones have 0.15 to 0.4 of it, and some lie between.", "The hybrid's gaps of these glasses can miss those of real films by about 2 eV either way. Silica's is 9.9 eV against a measured 8.9 (Afanas'ev and Stesmans, 2000)."], "this_stack": {"electron_barrier_ev": 5.039, "hole_barrier_ev": 3.06, "r2scan_gap_at_one_k_point_ev": 1.208}, "mean_of_all_stacks": {"electron_barrier_ev": 4.703, "hole_barrier_ev": 3.396, "percent_with_a_gap": 100.0}, "partly_crystallised": false, "strongest_bragg_peak_of_the_cations": 0.12, "mean_atom_of_the_channel_faces": {"bonds_to_insulator_anions": 2.375, "bonds_to_insulator_cations": 0.25, "bonds_along_the_face": 0.0, "share_with_under_four_bonds": 0.0}, "largest_force_left_ev_angstrom": 0.05, "quench_ps": 14.7, "structure_from_learned_potential": {"lattice_angstrom": [[12.219, 0.0, 0.0], [0.0, 12.219, 0.0], [0.0, 0.0, 31.933]], "sites_fractional": [["In", 0.9718, 0.9736, 0.4825], ["In", 0.1906, 0.1941, 0.4866], ["In", 0.0225, 0.5201, 0.4777], ["In", 0.2335, 0.7526, 0.4781], ["In", 0.5222, 0.0353, 0.4749], ["In", 0.7451, 0.2519, 0.4635], ["In", 0.5245, 0.5489, 0.4796], ["In", 0.7509, 0.7588, 0.4754], ["As", 0.1329, 0.3686, 0.4345], ["As", 0.3621, 0.1306, 0.4356], ["As", 0.1092, 0.8719, 0.4287], ["As", 0.3759, 0.638, 0.4311], ["As", 0.6179, 0.3948, 0.4305], ["As", 0.8879, 0.125, 0.4296], ["As", 0.6224, 0.8838, 0.43], ["As", 0.8753, 0.625, 0.4308], ["In", 0.0086, 0.2579, 0.382], ["In", 0.2451, 0.9957, 0.3841], ["In", 0.9963, 0.7453, 0.3809], ["In", 0.2551, 0.499, 0.3849], ["In", 0.4944, 0.2517, 0.384], ["In", 0.7537, 0.0036, 0.382], ["In", 0.5001, 0.7541, 0.3817], ["In", 0.7539, 0.5041, 0.3814], ["As", 0.125, 0.125, 0.3348], ["As", 0.375, 0.375, 0.3348], ["As", 0.125, 0.625, 0.3348], ["As", 0.375, 0.875, 0.3348], ["As", 0.625, 0.125, 0.3348], ["As", 0.875, 0.375, 0.3348], ["As", 0.625, 0.625, 0.3348], ["As", 0.875, 0.875, 0.3348], ["In", 0.0, 0.0, 0.287], ["In", 0.25, 0.25, 0.287], ["In", 0.0, 0.5, 0.287], ["In", 0.25, 0.75, 0.287], ["In", 0.5, 0.0, 0.287], ["In", 0.75, 0.25, 0.287], ["In", 0.5, 0.5, 0.287], ["In", 0.75, 0.75, 0.287], ["As", 0.125, 0.375, 0.2391], ["As", 0.375, 0.125, 0.2391], ["As", 0.125, 0.875, 0.2391], ["As", 0.375, 0.625, 0.2391], ["As", 0.625, 0.375, 0.2391], ["As", 0.875, 0.125, 0.2391], ["As", 0.625, 0.875, 0.2391], ["As", 0.875, 0.625, 0.2391], ["In", 0.0, 0.25, 0.1913], ["In", 0.25, 0.0, 0.1913], ["In", 0.0, 0.75, 0.1913], ["In", 0.25, 0.5, 0.1913], ["In", 0.5, 0.25, 0.1913], ["In", 0.75, 0.0, 0.1913], ["In", 0.5, 0.75, 0.1913], ["In", 0.75, 0.5, 0.1913], ["As", 0.125, 0.125, 0.1435], ["As", 0.375, 0.375, 0.1435], ["As", 0.125, 0.625, 0.1435], ["As", 0.375, 0.875, 0.1435], ["As", 0.625, 0.125, 0.1435], ["As", 0.875, 0.375, 0.1435], ["As", 0.625, 0.625, 0.1435], ["As", 0.875, 0.875, 0.1435], ["In", 0.0077, 0.9913, 0.0949], ["In", 0.2459, 0.2577, 0.0954], ["In", 0.0032, 0.4994, 0.0933], ["In", 0.2473, 0.7497, 0.0966], ["In", 0.5023, 0.0015, 0.0956], ["In", 0.7535, 0.2473, 0.0985], ["In", 0.4962, 0.504, 0.096], ["In", 0.7598, 0.7378, 0.0959], ["As", 0.1345, 0.3847, 0.0399], ["As", 0.3771, 0.1373, 0.0498], ["As", 0.1317, 0.8656, 0.0447], ["As", 0.3702, 0.63, 0.0447], ["As", 0.6296, 0.3776, 0.0528], ["As", 0.8799, 0.1254, 0.0523], ["As", 0.6421, 0.8784, 0.0534], ["As", 0.8829, 0.6204, 0.0426], ["In", 0.0339, 0.2141, 0.0063], ["In", 0.2716, 0.0021, 0.0021], ["In", 0.9787, 0.7775, 0.99], ["In", 0.2408, 0.5335, 0.9884], ["In", 0.5253, 0.2426, 0.0049], ["In", 0.7574, 0.0093, 0.0006], ["In", 0.4971, 0.7751, 0.0095], ["In", 0.7664, 0.4647, 0.9996], ["Be", 0.6202, 0.1146, 0.7744], ["Be", 0.3099, 0.4899, 0.6346], ["O", 0.7028, 0.166, 0.5764], ["Be", 0.3055, 0.2759, 0.6065], ["Be", 0.0802, 0.6943, 0.6825], ["O", 0.3928, 0.8863, 0.8185], ["O", 0.7715, 0.9742, 0.8151], ["Be", 0.1001, 0.6141, 0.5497], ["O", 0.1939, 0.6856, 0.6599], ["O", 0.1373, 0.4875, 0.564], ["O", 0.4571, 0.7275, 0.8639], ["Be", 0.8948, 0.9973, 0.9309], ["O", 0.8419, 0.5784, 0.7269], ["O", 0.3344, 0.5426, 0.5924], ["Be", 0.2445, 0.613, 0.6923], ["Be", 0.9344, 0.8361, 0.6795], ["O", 0.1831, 0.2272, 0.6158], ["O", 0.6479, 0.6433, 0.84], ["O", 0.5215, 0.3787, 0.6015], ["O", 0.1211, 0.0653, 0.6699], ["O", 0.4375, 0.9097, 0.7378], ["O", 0.5942, 0.0925, 0.9926], ["Be", 0.8068, 0.4655, 0.6042], ["O", 0.0076, 0.0494, 0.9195], ["O", 0.7379, 0.7724, 0.7852], ["O", 0.795, 0.0973, 0.9408], ["Be", 0.9892, 0.1296, 0.5592], ["Be", 0.3928, 0.0925, 0.5732], ["O", 0.2217, 0.409, 0.8677], ["O", 0.9518, 0.2433, 0.9508], ["Be", 0.5288, 0.4575, 0.6406], ["Be", 0.7201, 0.0147, 0.9109], ["Be", 0.5858, 0.3739, 0.7113], ["Be", 0.2266, 0.986, 0.5281], ["Be", 0.3706, 0.3939, 0.6863], ["Be", 0.1108, 0.581, 0.7696], ["Be", 0.1054, 0.9788, 0.84], ["O", 0.6056, 0.2036, 0.6489], ["O", 0.458, 0.1464, 0.9108], ["O", 0.0038, 0.5956, 0.6757], ["O", 0.6322, 0.2693, 0.8901], ["O", 0.3082, 0.7052, 0.8002], ["O", 0.433, 0.9818, 0.6064], ["Be", 0.3543, 0.8942, 0.6279], ["O", 0.4174, 0.7021, 0.5367], ["Be", 0.2536, 0.6163, 0.8276], ["Be", 0.4902, 0.7894, 0.7349], ["O", 0.1761, 0.5265, 0.8094], ["O", 0.3299, 0.7906, 0.6046], ["O", 0.279, 0.8696, 0.5258], ["O", 0.0567, 0.0794, 0.5951], ["Be", 0.4668, 0.9436, 0.783], ["Be", 0.609, 0.3307, 0.7948], ["Be", 0.9106, 0.0621, 0.7357], ["O", 0.3762, 0.415, 0.8069], ["Be", 0.4682, 0.4089, 0.8391], ["O", 0.6092, 0.7733, 0.7141], ["Be", 0.521, 0.9485, 0.572], ["O", 0.4663, 0.9398, 0.8967], ["Be", 0.1782, 0.3223, 0.6549], ["Be", 0.3957, 0.978, 0.7019], ["Be", 0.788, 0.4239, 0.6691], ["Be", 0.7248, 0.527, 0.7317], ["Be", 0.8898, 0.2588, 0.7683], ["Be", 0.5486, 0.6356, 0.8714], ["O", 0.8756, 0.7542, 0.8504], ["O", 0.6486, 0.9368, 0.9457], ["O", 0.7978, 0.5508, 0.643], ["Be", 0.643, 0.71, 0.7547], ["O", 0.8972, 0.0474, 0.5416], ["Be", 0.1966, 0.1668, 0.7863], ["Be", 0.2174, 0.9082, 0.9043], ["Be", 0.2266, 0.7183, 0.6155], ["O", 0.1941, 0.9006, 0.8567], ["O", 0.4281, 0.3566, 0.8822], ["O", 0.5292, 0.3441, 0.9492], ["Be", 0.0006, 0.0901, 0.8037], ["O", 0.9351, 0.6627, 0.942], ["Be", 0.8659, 0.9133, 0.5561], ["O", 0.1239, 0.0777, 0.9859], ["Be", 0.5226, 0.0498, 0.892], ["Be", 0.1638, 0.1513, 0.5764], ["Be", 0.879, 0.6213, 0.6805], ["Be", 0.9242, 0.4594, 0.8016], ["O", 0.6124, 0.8604, 0.8486], ["O", 0.0356, 0.7979, 0.7081], ["O", 0.149, 0.0996, 0.8238], ["Be", 0.9815, 0.3068, 0.5389], ["Be", 0.3352, 0.1134, 0.9077], ["O", 0.7529, 0.756, 0.9185], ["O", 0.1423, 0.6253, 0.5011], ["Be", 0.9675, 0.6682, 0.8352], ["Be", 0.6198, 0.1311, 0.5434], ["Be", 0.9937, 0.2864, 0.84], ["Be", 0.6958, 0.607, 0.5569], ["O", 0.5717, 0.7249, 0.9549], ["O", 0.767, 0.5004, 0.5597], ["O", 0.1334, 0.0311, 0.4994], ["Be", 0.6532, 0.8111, 0.937], ["O", 0.0293, 0.6973, 0.7841], ["Be", 0.9041, 0.3012, 0.6116], ["Be", 0.8096, 0.6543, 0.9352], ["Be", 0.6084, 0.6085, 0.9402], ["Be", 0.0143, 0.4729, 0.6712], ["Be", 0.2736, 0.5021, 0.8946], ["O", 0.4568, 0.4859, 0.5316], ["O", 0.8536, 0.7432, 0.6646], ["O", 0.1182, 0.8918, 0.6246], ["O", 0.6434, 0.213, 0.8074], ["Be", 0.5066, 0.2656, 0.905], ["O", 0.2845, 0.6133, 0.8743], ["O", 0.3346, 0.3624, 0.73], ["O", 0.3306, 0.4761, 0.9377], ["O", 0.5296, 0.5782, 0.6568], ["Be", 0.63, 0.5443, 0.8078], ["Be", 0.3514, 0.7101, 0.8897], ["O", 0.7774, 0.34, 0.6273], ["O", 0.65, 0.1039, 0.7264], ["Be", 0.0784, 0.7943, 0.7561], ["Be", 0.1561, 0.1776, 0.8627], ["O", 0.0454, 0.6044, 0.8705], ["Be", 0.2576, 0.8686, 0.8138], ["O", 0.8465, 0.8702, 0.506], ["O", 0.6417, 0.0643, 0.8735], ["Be", 0.5487, 0.9909, 0.9707], ["O", 0.1601, 0.2666, 0.7005], ["Be", 0.9317, 0.2637, 0.689], ["O", 0.9409, 0.426, 0.594], ["O", 0.777, 0.7071, 0.5761], ["O", 0.9367, 0.4018, 0.5127], ["Be", 0.6488, 0.975, 0.8316], ["O", 0.5817, 0.844, 0.5613], ["O", 0.6962, 0.4285, 0.7028], ["Be", 0.6631, 0.8223, 0.6758], ["O", 0.1459, 0.6494, 0.9509], ["Be", 0.6511, 0.1868, 0.8549], ["O", 0.9448, 0.206, 0.8071], ["O", 0.1251, 0.8733, 0.9418], ["O", 0.8934, 0.1908, 0.7258], ["O", 0.497, 0.3716, 0.6755], ["Be", 0.5802, 0.6567, 0.6256], ["O", 0.9217, 0.9472, 0.6532], ["Be", 0.8663, 0.9688, 0.8457], ["Be", 0.9078, 0.4533, 0.7347], ["Be", 0.0393, 0.6317, 0.9175], ["Be", 0.4353, 0.084, 0.6384], ["O", 0.1415, 0.7094, 0.5797], ["Be", 0.3047, 0.6818, 0.7524], ["O", 0.9966, 0.4105, 0.8368], ["O", 0.2715, 0.0874, 0.555], ["O", 0.0522, 0.2309, 0.8774], ["O", 0.5086, 0.059, 0.5443], ["Be", 0.2588, 0.4576, 0.5662], ["Be", 0.9028, 0.7141, 0.5607], ["Be", 0.0802, 0.9963, 0.9518], ["O", 0.4091, 0.1868, 0.6109], ["Be", 0.0269, 0.9817, 0.6291], ["O", 0.5313, 0.5504, 0.9084], ["Be", 0.8204, 0.8155, 0.8859], ["O", 0.6378, 0.6616, 0.5098], ["O", 0.5867, 0.4322, 0.8245], ["O", 0.2162, 0.0947, 0.7466], ["Be", 0.0653, 0.4511, 0.6006], ["O", 0.7517, 0.3192, 0.9609], ["Be", 0.1629, 0.1406, 0.706], ["Be", 0.6531, 0.3239, 0.9316], ["O", 0.5628, 0.0175, 0.7961], ["O", 0.3052, 0.3631, 0.6447], ["O", 0.897, 0.9214, 0.9737], ["O", 0.3059, 0.9392, 0.6688], ["Be", 0.0759, 0.1589, 0.636], ["Be", 0.8181, 0.1393, 0.5601], ["O", 0.9597, 0.6075, 0.544], ["O", 0.0185, 0.0397, 0.7579], ["Be", 0.5779, 0.1285, 0.688], ["Be", 0.7795, 0.6863, 0.6299], ["Be", 0.489, 0.8617, 0.8602], ["O", 0.2662, 0.1984, 0.8848], ["O", 0.1983, 0.6268, 0.7365], ["Be", 0.0049, 0.175, 0.9151], ["O", 0.8729, 0.5868, 0.8099], ["O", 0.8262, 0.9436, 0.8922], ["Be", 0.7937, 0.688, 0.8206], ["O", 0.9022, 0.2326, 0.5671], ["Be", 0.1929, 0.765, 0.942], ["O", 0.5685, 0.6251, 0.5795], ["Be", 0.506, 0.2784, 0.6335], ["Be", 0.9303, 0.6136, 0.765], ["Be", 0.3021, 0.3174, 0.8806], ["Be", 0.6951, 0.241, 0.618], ["O", 0.2865, 0.0061, 0.9283], ["Be", 0.0882, 0.493, 0.848], ["Be", 0.5447, 0.726, 0.5458], ["Be", 0.2242, 0.3127, 0.7391], ["O", 0.8217, 0.9663, 0.7376], ["Be", 0.8946, 0.4906, 0.5483], ["O", 0.6449, 0.1471, 0.4967], ["O", 0.2021, 0.2939, 0.7875], ["O", 0.9616, 0.826, 0.5696], ["O", 0.0091, 0.5058, 0.759], ["O", 0.1084, 0.4276, 0.6451], ["O", 0.7256, 0.5666, 0.9508], ["Be", 0.4377, 0.6107, 0.688], ["Be", 0.457, 0.4453, 0.9231], ["O", 0.6582, 0.7536, 0.6338], ["O", 0.5406, 0.3433, 0.7543], ["Be", 0.4234, 0.7562, 0.8122], ["Be", 0.695, 0.8184, 0.5881], ["Be", 0.8013, 0.9404, 0.6374], ["O", 0.3067, 0.7975, 0.9216], ["Be", 0.4395, 0.3956, 0.5644], ["Be", 0.4342, 0.5883, 0.5624], ["O", 0.9835, 0.9903, 0.835], ["O", 0.0834, 0.2217, 0.5376], ["O", 0.4621, 0.0768, 0.6839], ["O", 0.5291, 0.7514, 0.784], ["O", 0.8559, 0.381, 0.771], ["Be", 0.3394, 0.7878, 0.5564], ["Be", 0.3841, 0.9112, 0.9312], ["Be", 0.1845, 0.956, 0.6583], ["O", 0.9701, 0.2302, 0.6451], ["O", 0.7724, 0.9207, 0.5909], ["O", 0.916, 0.3974, 0.6896], ["O", 0.4361, 0.9228, 0.9785], ["Be", 0.2441, 0.4053, 0.8137], ["Be", 0.7223, 0.0051, 0.7117], ["O", 0.6467, 0.5794, 0.7622], ["Be", 0.0738, 0.812, 0.5902], ["O", 0.4024, 0.6938, 0.7212], ["Be", 0.6282, 0.7673, 0.8171], ["O", 0.3207, 0.3443, 0.5637], ["Be", 0.8284, 0.2203, 0.9507], ["O", 0.7043, 0.9429, 0.67], ["Be", 0.1366, 0.9959, 0.7573], ["O", 0.3378, 0.5325, 0.679], ["Be", 0.784, 0.8986, 0.7772], ["O", 0.1679, 0.8811, 0.7752], ["Be", 0.4196, 0.375, 0.7639]]}, "structure_after_r2scan": {"lattice_angstrom": [[12.219, 0.0, 0.0], [0.0, 12.219, 0.0], [0.0, 0.0, 31.933]], "sites_fractional": [["In", 0.968, 0.9705, 0.4807], ["In", 0.1839, 0.1945, 0.4885], ["In", 0.0084, 0.5175, 0.4778], ["In", 0.2318, 0.7465, 0.4779], ["In", 0.5298, 0.0524, 0.4736], ["In", 0.7729, 0.277, 0.4774], ["In", 0.5246, 0.5364, 0.4768], ["In", 0.7416, 0.7575, 0.4733], ["As", 0.1271, 0.3681, 0.4363], ["As", 0.3595, 0.1368, 0.4359], ["As", 0.1104, 0.8694, 0.4285], ["As", 0.3746, 0.6337, 0.431], ["As", 0.6275, 0.385, 0.4325], ["As", 0.8808, 0.1292, 0.4327], ["As", 0.6174, 0.8894, 0.4299], ["As", 0.8693, 0.6253, 0.4296], ["In", 0.0044, 0.2533, 0.3837], ["In", 0.2468, 0.9965, 0.3852], ["In", 0.9957, 0.7444, 0.381], ["In", 0.2517, 0.4966, 0.3856], ["In", 0.4971, 0.2526, 0.385], ["In", 0.7547, 0.0062, 0.3833], ["In", 0.4984, 0.7534, 0.3823], ["In", 0.7506, 0.5, 0.3815], ["As", 0.125, 0.125, 0.3348], ["As", 0.375, 0.375, 0.3348], ["As", 0.125, 0.625, 0.3348], ["As", 0.375, 0.875, 0.3348], ["As", 0.625, 0.125, 0.3348], ["As", 0.875, 0.375, 0.3348], ["As", 0.625, 0.625, 0.3348], ["As", 0.875, 0.875, 0.3348], ["In", 0.0, 0.0, 0.287], ["In", 0.25, 0.25, 0.287], ["In", 0.0, 0.5, 0.287], ["In", 0.25, 0.75, 0.287], ["In", 0.5, 0.0, 0.287], ["In", 0.75, 0.25, 0.287], ["In", 0.5, 0.5, 0.287], ["In", 0.75, 0.75, 0.287], ["As", 0.125, 0.375, 0.2391], ["As", 0.375, 0.125, 0.2391], ["As", 0.125, 0.875, 0.2391], ["As", 0.375, 0.625, 0.2391], ["As", 0.625, 0.375, 0.2391], ["As", 0.875, 0.125, 0.2391], ["As", 0.625, 0.875, 0.2391], ["As", 0.875, 0.625, 0.2391], ["In", 0.0, 0.25, 0.1913], ["In", 0.25, 0.0, 0.1913], ["In", 0.0, 0.75, 0.1913], ["In", 0.25, 0.5, 0.1913], ["In", 0.5, 0.25, 0.1913], ["In", 0.75, 0.0, 0.1913], ["In", 0.5, 0.75, 0.1913], ["In", 0.75, 0.5, 0.1913], ["As", 0.125, 0.125, 0.1435], ["As", 0.375, 0.375, 0.1435], ["As", 0.125, 0.625, 0.1435], ["As", 0.375, 0.875, 0.1435], ["As", 0.625, 0.125, 0.1435], ["As", 0.875, 0.375, 0.1435], ["As", 0.625, 0.625, 0.1435], ["As", 0.875, 0.875, 0.1435], ["In", 0.0078, 0.9905, 0.0945], ["In", 0.2473, 0.2561, 0.0944], ["In", 0.0028, 0.4993, 0.0929], ["In", 0.2494, 0.747, 0.096], ["In", 0.5032, 0.9999, 0.0945], ["In", 0.7514, 0.2488, 0.098], ["In", 0.4967, 0.5033, 0.0955], ["In", 0.7597, 0.737, 0.0949], ["As", 0.133, 0.3822, 0.0394], ["As", 0.3722, 0.1301, 0.0479], ["As", 0.1283, 0.86, 0.0451], ["As", 0.3687, 0.6248, 0.0435], ["As", 0.6257, 0.3744, 0.0515], ["As", 0.8753, 0.1226, 0.0523], ["As", 0.6413, 0.8749, 0.0512], ["As", 0.881, 0.6171, 0.0412], ["In", 0.0287, 0.2124, 0.0068], ["In", 0.2585, 0.9972, 0.0002], ["In", 0.9841, 0.7683, 0.9873], ["In", 0.2383, 0.5281, 0.9866], ["In", 0.5211, 0.2363, 0.004], ["In", 0.7573, 0.0083, 0.9985], ["In", 0.4905, 0.7726, 0.0077], ["In", 0.7647, 0.4583, 0.9983], ["Be", 0.6092, 0.1024, 0.7743], ["Be", 0.301, 0.4831, 0.6316], ["O", 0.695, 0.1465, 0.5808], ["Be", 0.2998, 0.2679, 0.6047], ["Be", 0.0717, 0.6881, 0.6814], ["O", 0.3758, 0.8738, 0.8175], ["O", 0.7582, 0.9673, 0.813], ["Be", 0.102, 0.6036, 0.5479], ["O", 0.1852, 0.6814, 0.6592], ["O", 0.1385, 0.477, 0.5598], ["O", 0.4493, 0.7179, 0.8633], ["Be", 0.8924, 0.9967, 0.9258], ["O", 0.8339, 0.5713, 0.7251], ["O", 0.332, 0.5318, 0.5895], ["Be", 0.237, 0.6063, 0.6905], ["Be", 0.9257, 0.8292, 0.6786], ["O", 0.1758, 0.2198, 0.6146], ["O", 0.6401, 0.6352, 0.8383], ["O", 0.5197, 0.3704, 0.6], ["O", 0.1142, 0.0568, 0.6682], ["O", 0.4265, 0.9007, 0.7365], ["O", 0.5939, 0.0879, 0.992], ["Be", 0.7634, 0.4555, 0.6033], ["O", 0.0109, 0.0424, 0.9169], ["O", 0.7283, 0.7652, 0.7836], ["O", 0.7941, 0.0919, 0.9381], ["Be", 0.98, 0.1206, 0.5579], ["Be", 0.3875, 0.0881, 0.5719], ["O", 0.2224, 0.3943, 0.8668], ["O", 0.9517, 0.2356, 0.9497], ["Be", 0.5204, 0.4504, 0.6389], ["Be", 0.7138, 0.0086, 0.9094], ["Be", 0.5777, 0.365, 0.7093], ["Be", 0.2222, 0.9819, 0.5266], ["Be", 0.3609, 0.3898, 0.6845], ["Be", 0.1055, 0.5678, 0.7681], ["Be", 0.0901, 0.9798, 0.8408], ["O", 0.5986, 0.2001, 0.6512], ["O", 0.4536, 0.1376, 0.9121], ["O", 0.9957, 0.5886, 0.6735], ["O", 0.6296, 0.2599, 0.8895], ["O", 0.3122, 0.6751, 0.7983], ["O", 0.4286, 0.9752, 0.6046], ["Be", 0.3503, 0.887, 0.626], ["O", 0.4099, 0.6956, 0.5346], ["Be", 0.2506, 0.5991, 0.8274], ["Be", 0.4806, 0.7813, 0.7332], ["O", 0.1666, 0.5143, 0.8092], ["O", 0.3251, 0.782, 0.6037], ["O", 0.2734, 0.8647, 0.5256], ["O", 0.0487, 0.0715, 0.5941], ["Be", 0.4545, 0.9306, 0.7823], ["Be", 0.6021, 0.32, 0.7924], ["Be", 0.901, 0.055, 0.7339], ["O", 0.3701, 0.4012, 0.8059], ["Be", 0.4637, 0.397, 0.8375], ["O", 0.6007, 0.7661, 0.7121], ["Be", 0.5167, 0.9442, 0.5696], ["O", 0.4542, 0.9327, 0.8952], ["Be", 0.1717, 0.3143, 0.6531], ["Be", 0.3861, 0.9706, 0.7009], ["Be", 0.7825, 0.4175, 0.6679], ["Be", 0.7164, 0.5189, 0.7302], ["Be", 0.8776, 0.2527, 0.7667], ["Be", 0.542, 0.6278, 0.8704], ["O", 0.8654, 0.7477, 0.8487], ["O", 0.6444, 0.9327, 0.9445], ["O", 0.7838, 0.5398, 0.6395], ["Be", 0.6337, 0.7035, 0.7531], ["O", 0.8931, 0.0323, 0.5411], ["Be", 0.1885, 0.159, 0.7842], ["Be", 0.1873, 0.924, 0.907], ["Be", 0.2187, 0.7153, 0.6152], ["O", 0.1796, 0.905, 0.8593], ["O", 0.4273, 0.3455, 0.8811], ["O", 0.5277, 0.3373, 0.9483], ["Be", 0.9894, 0.0865, 0.8015], ["O", 0.9303, 0.6557, 0.9405], ["Be", 0.8621, 0.8999, 0.5537], ["O", 0.1052, 0.0676, 0.989], ["Be", 0.515, 0.0405, 0.8918], ["Be", 0.1547, 0.1449, 0.5753], ["Be", 0.8734, 0.6177, 0.6807], ["Be", 0.9097, 0.4515, 0.8009], ["O", 0.603, 0.8513, 0.8483], ["O", 0.0264, 0.7899, 0.7077], ["O", 0.1387, 0.0946, 0.822], ["Be", 0.9653, 0.304, 0.5433], ["Be", 0.3308, 0.1035, 0.9079], ["O", 0.7505, 0.7527, 0.9193], ["O", 0.1332, 0.6225, 0.4993], ["Be", 0.9581, 0.6629, 0.8336], ["Be", 0.6144, 0.1314, 0.545], ["Be", 0.985, 0.28, 0.8387], ["Be", 0.6869, 0.6012, 0.5535], ["O", 0.5677, 0.7193, 0.9539], ["O", 0.7528, 0.4873, 0.5575], ["O", 0.1304, 0.0287, 0.4978], ["Be", 0.6483, 0.8061, 0.9365], ["O", 0.0205, 0.6888, 0.7832], ["Be", 0.895, 0.2882, 0.609], ["Be", 0.8048, 0.6487, 0.9352], ["Be", 0.6032, 0.6022, 0.9397], ["Be", 0.0084, 0.4662, 0.6686], ["Be", 0.2689, 0.4888, 0.8939], ["O", 0.453, 0.4769, 0.5292], ["O", 0.8454, 0.7349, 0.6628], ["O", 0.1113, 0.8829, 0.6221], ["O", 0.6355, 0.2026, 0.8063], ["Be", 0.5043, 0.2565, 0.9049], ["O", 0.2771, 0.6019, 0.8747], ["O", 0.325, 0.3594, 0.7283], ["O", 0.3273, 0.4643, 0.9369], ["O", 0.5218, 0.5716, 0.6539], ["Be", 0.6224, 0.536, 0.806], ["Be", 0.3468, 0.697, 0.8912], ["O", 0.7694, 0.3336, 0.6248], ["O", 0.6396, 0.0901, 0.7264], ["Be", 0.0688, 0.7872, 0.7564], ["Be", 0.1519, 0.173, 0.8606], ["O", 0.036, 0.5998, 0.8684], ["Be", 0.2434, 0.8763, 0.8162], ["O", 0.8439, 0.862, 0.5035], ["O", 0.6333, 0.0558, 0.8726], ["Be", 0.545, 0.9865, 0.9706], ["O", 0.153, 0.2587, 0.6988], ["Be", 0.9232, 0.256, 0.6875], ["O", 0.9507, 0.3939, 0.5832], ["O", 0.7706, 0.6954, 0.5736], ["O", 0.9042, 0.3788, 0.5075], ["Be", 0.6364, 0.9663, 0.8308], ["O", 0.5756, 0.8378, 0.5588], ["O", 0.6887, 0.4202, 0.7009], ["Be", 0.6544, 0.8144, 0.6737], ["O", 0.1391, 0.6429, 0.9496], ["Be", 0.6445, 0.178, 0.8538], ["O", 0.9343, 0.2017, 0.8055], ["O", 0.1184, 0.8632, 0.9435], ["O", 0.8825, 0.1844, 0.7242], ["O", 0.4871, 0.367, 0.674], ["Be", 0.5719, 0.6505, 0.6229], ["O", 0.9146, 0.9389, 0.6514], ["Be", 0.8536, 0.9637, 0.8431], ["Be", 0.9002, 0.4457, 0.7332], ["Be", 0.034, 0.6255, 0.9156], ["Be", 0.4267, 0.0759, 0.6375], ["O", 0.1368, 0.6987, 0.5785], ["Be", 0.3026, 0.6607, 0.7513], ["O", 0.9834, 0.4045, 0.836], ["O", 0.2655, 0.0836, 0.554], ["O", 0.0479, 0.2265, 0.8756], ["O", 0.5053, 0.0572, 0.543], ["Be", 0.2601, 0.4478, 0.5622], ["Be", 0.8964, 0.6983, 0.5583], ["Be", 0.0434, 0.983, 0.9587], ["O", 0.404, 0.18, 0.6104], ["Be", 0.0195, 0.9724, 0.6271], ["O", 0.5263, 0.5434, 0.9077], ["Be", 0.8146, 0.809, 0.8849], ["O", 0.6323, 0.655, 0.5077], ["O", 0.5814, 0.4225, 0.8221], ["O", 0.2084, 0.0854, 0.745], ["Be", 0.0675, 0.4327, 0.5955], ["O", 0.7511, 0.313, 0.9594], ["Be", 0.1563, 0.1321, 0.7043], ["Be", 0.6511, 0.3166, 0.9306], ["O", 0.5473, 0.0082, 0.7965], ["O", 0.2974, 0.3564, 0.6424], ["O", 0.9165, 0.9269, 0.9709], ["O", 0.2992, 0.9317, 0.6665], ["Be", 0.0674, 0.1501, 0.6348], ["Be", 0.8076, 0.1171, 0.5612], ["O", 0.95, 0.5873, 0.5414], ["O", 0.0094, 0.0353, 0.7561], ["Be", 0.5677, 0.1209, 0.6887], ["Be", 0.7717, 0.6775, 0.6278], ["Be", 0.48, 0.8504, 0.8606], ["O", 0.2631, 0.1859, 0.8831], ["O", 0.193, 0.6116, 0.7352], ["Be", 0.0067, 0.1687, 0.9141], ["O", 0.8628, 0.579, 0.8083], ["O", 0.8198, 0.9379, 0.8902], ["Be", 0.7833, 0.6802, 0.8191], ["O", 0.8856, 0.2151, 0.5659], ["Be", 0.1922, 0.7575, 0.941], ["O", 0.5617, 0.6188, 0.5767], ["Be", 0.4992, 0.2718, 0.6332], ["Be", 0.9239, 0.6052, 0.7643], ["Be", 0.3028, 0.3043, 0.879], ["Be", 0.6884, 0.2281, 0.6194], ["O", 0.2774, 0.9995, 0.9299], ["Be", 0.0725, 0.4906, 0.845], ["Be", 0.5373, 0.7203, 0.5429], ["Be", 0.2158, 0.3063, 0.7374], ["O", 0.8138, 0.9566, 0.7357], ["Be", 0.8806, 0.4736, 0.5474], ["O", 0.649, 0.1625, 0.5004], ["O", 0.1944, 0.2852, 0.7855], ["O", 0.9555, 0.8095, 0.567], ["O", 0.0009, 0.4973, 0.7575], ["O", 0.1009, 0.4204, 0.6418], ["O", 0.7205, 0.5613, 0.9503], ["Be", 0.4299, 0.6032, 0.685], ["Be", 0.4539, 0.4366, 0.9222], ["O", 0.6512, 0.746, 0.6313], ["O", 0.5324, 0.3314, 0.7521], ["Be", 0.4128, 0.7443, 0.8111], ["Be", 0.6878, 0.8102, 0.5858], ["Be", 0.7942, 0.9317, 0.6353], ["O", 0.3105, 0.78, 0.9258], ["Be", 0.4382, 0.3861, 0.5623], ["Be", 0.4294, 0.5802, 0.5595], ["O", 0.9697, 0.9883, 0.8329], ["O", 0.0713, 0.2165, 0.5384], ["O", 0.4522, 0.0701, 0.6832], ["O", 0.52, 0.7476, 0.7828], ["O", 0.8437, 0.375, 0.7692], ["Be", 0.3335, 0.7812, 0.5554], ["Be", 0.3752, 0.8994, 0.9309], ["Be", 0.1777, 0.9481, 0.6561], ["O", 0.96, 0.2206, 0.6437], ["O", 0.7681, 0.9091, 0.5888], ["O", 0.9095, 0.3905, 0.6876], ["O", 0.433, 0.9197, 0.9775], ["Be", 0.2375, 0.3928, 0.8134], ["Be", 0.7131, 0.9946, 0.7101], ["O", 0.6378, 0.5724, 0.7603], ["Be", 0.0673, 0.8013, 0.5878], ["O", 0.3958, 0.6838, 0.719], ["Be", 0.6186, 0.7604, 0.8158], ["O", 0.319, 0.3331, 0.5611], ["Be", 0.8278, 0.2154, 0.9488], ["O", 0.6965, 0.9345, 0.6677], ["Be", 0.1266, 0.989, 0.7569], ["O", 0.329, 0.5268, 0.6757], ["Be", 0.7734, 0.8907, 0.7754], ["O", 0.156, 0.8753, 0.7768], ["Be", 0.4113, 0.3644, 0.7623]]}, "definitions": "The barrier for holes is the channel's valence edge less the insulator's, and that for electrons is the insulator's conduction edge less the channel's. By our own rule, the glass's valence edge passes over one filled level for every 20 anions, which in oxides usually puts it 0.2 to 0.7 eV under the highest, and with nitrogen can put it further. Its conduction edge passes over up to as many empty levels that are spread over fewer than ten atoms.", "run_times": ["r²SCAN and HSE06 on the channel's crystal in our DFT code (8 atoms): 52 s on 16 vCPUs (AMD EPYC).", "melt, quench and vibrations of the glass with PET-MAD, 6 runs (152 atoms): 3,662 to 5,825 s each on 4 vCPUs (AMD EPYC).", "r²SCAN relaxation of the glass in our DFT code, 6 runs (152 atoms): 61 to 230 s each on 16 vCPUs (AMD EPYC, Intel Xeon).", "levels of the glass in our DFT code, once with HSE06 and twice with dielectric-dependent PBE0, 6 runs (152 atoms): 126 to 235 s each on 16 vCPUs (AMD EPYC, Intel Xeon).", "melt and quench of the insulator on the channel with PET-MAD, 10 runs (326 atoms): 836 to 2,962 s each on 16 vCPUs (AMD EPYC, Intel Xeon).", "r²SCAN relaxation of the stack in our DFT code, 10 runs (326 atoms): 229 to 848 s each on 16 vCPUs (AMD EPYC, Intel Xeon)."]}